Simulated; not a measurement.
{"formula": "Er2Mg3Ru", "space_group": "P4/mmm", "property": "Bader charges", "method": {"name": "r²SCAN, with Bader's analysis of the density", "program": "our DFT code", "known_error": "In our tests on ten compounds of lanthanides with 4f in the core, our DFT code's charge on the lanthanide was 0.03 to 0.08 e higher than VASP's, and no other element's differed by more."}, "notes": ["Sites are numbered by element in the order of the structure's list, and are given only where an element's atoms differ by 0.05 e or more.", "A Bader charge is not an oxidation state: in a salt it's usually smaller, and in an alloy it also counts how the atoms share the space.", "Our own script averages the atoms' charges, and gives any maximum of the density on a bond between two like atoms of a non-metal or metalloid to those atoms.", "Electrons between the atoms, as in an electride, count as an atom's unless the density has a maximum there.", "The remaining notes are on the crystal's structure and ground state.", "Er is calculated as trivalent, with its 4f electrons held in the core, so their moment and levels are left out. Its PAW file is pslibrary's, regenerated with an added f projector that was set by agreement with VASP."], "structure": {"cell": {"a": 3.357, "c": 12.263}, "sites": [["Er", "2g", 0, 0, 0.3675], ["Mg", "1a", 0, 0, 0], ["Mg", "2h", 0.5, 0.5, 0.1627], ["Ru", "1d", 0.5, 0.5, 0.5]], "relaxed_in": "r²SCAN", "starting_structure": "a calculated one from the Materials Project"}, "values": {"mean_charges_e": {"Er": 1.2, "Mg": -0.14, "Ru": -1.99}, "charges_of_unlike_sites_e": {"Mg1": -0.5, "Mg2": 0.05}, "mean_basin_volumes_Å3": {"Er": 18.8, "Mg": 24.5, "Ru": 27.1}}, "ground_state": {"method": "r²SCAN", "program": "our DFT code", "energy_above_hull_meV_per_atom": 0, "magnetic_order_without_4f_moments": "none"}, "run_times": {"this_property": ["Our DFT code, r²SCAN single point with Bader charges (6 atoms, 676 k-points): 19 s on 4 vCPUs (AMD EPYC)."]}}